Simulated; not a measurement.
{"formula": "Cr5C2", "space_group": "C2/c", "property": "magnetic ground state among collinear orders", "method": {"name": "r²SCAN", "program": "dft", "known_error": "On metals of V to Ni other than oxides and halides in our tests, it told rightly whether a magnet has a net moment or is an antiferromagnet in 82 of 96, made strong magnets' net moments 14% too large on average, and gave moments to 13 of 22 that have no magnetic order. Its competing phases and elements may have used one too. Put on one zero, their energies agreed within 0.13 meV per atom in nine of ten, but about one magnetic run in fifty ended in another state."}, "notes": ["The moments are spins alone, and a site's is that within a sphere whose radius is about 0.4 of its atom's shortest bond.", "A label such as Cr1 counts that element's sites, in the structure's order.", "The polarisation is averaged over about 0.1 eV.", "Moments that are too large can reverse the polarisation's sign, as they do in iron.", "r²SCAN puts the magnetic metals Cr, Fe and Co too low in energy beside many of their compounds, so one that has been made can seem unstable, most of all where that element is among its competing phases.", "In our tests r²SCAN made most magnetic metals' net moments too large, a few by over half. A weak moment can be several times too large, and even a large one may not be real."], "caution": "Some of these results are doubtful; see the notes after them.", "structure": {"cell": {"a": 11.501, "b": 4.608, "c": 5.157, "beta": 97.51}, "sites": [["Cr", "4e", 0, 0.0931, 0.25], ["Cr", "8f", 0.0996, 0.4094, 0.924], ["Cr", "8f", 0.2194, 0.0924, 0.3103], ["C", "8f", 0.1125, 0.1874, 0.5876]], "relaxed_in": "r²SCAN", "starting_structure": "a calculated one from the Alexandria database"}, "values": {"magnetic_order": "ferrimagnetic", "kind_of_order_is_decided_in_this_method": false, "net_moment_μB_per_formula_unit": 0.52, "magnetisation_T": 0.09, "site_moments_μB": {"Cr1": -0.93, "Cr2": 1.47, "Cr3": -0.8}, "spin_polarisation_at_fermi_level_percent": 2, "list_of_orders": [{"order": "the ground state's order (spins opposed in none of the Cr3–Cr3 pairs at 2.46 Å, all of the Cr2–Cr3 pairs at 2.49 Å, none of the Cr1–Cr3 pairs at 2.50 Å and none of the Cr3–Cr3 pairs at 4.61 Å)", "energy_meV_per_magnetic_atom": 0}, {"order": "spins opposed in all of the Cr3–Cr3 pairs at 2.46 Å, all of the Cr2–Cr3 pairs at 2.49 Å, all of the Cr1–Cr3 pairs at 2.50 Å and 1/3 of the Cr3–Cr3 pairs at 4.61 Å", "energy_meV_per_magnetic_atom": 14.3}, {"order": "spins opposed in all of the Cr3–Cr3 pairs at 2.46 Å, all of the Cr2–Cr3 pairs at 2.49 Å, all of the Cr1–Cr3 pairs at 2.50 Å and 1/4 of the Cr3–Cr3 pairs at 4.61 Å (0.2 to 1.4 μB on only 9/10 of the Cr)", "energy_meV_per_magnetic_atom": 14.5}]}, "ground_state": {"method": "r²SCAN", "program": "dft", "energy_above_hull_meV_per_atom": 90}, "notes_on_the_results": {"notes": ["By their coarse meshes of k-points, the list's energies can be several meV off.", "The magnetic order is undecided, since the lowest states are too close to rank with confidence. One of them has opposed spins and no net moment, and the values are for another. Spins are parallel out to 2.46 Å, and opposed in all of the Cr2–Cr3 pairs at 2.49 Å and in none of the Cr1–Cr3 pairs at 2.50 Å.", "This is the lowest state found from 83 collinear starts. The list's distances and energies, per Cr, are from rougher runs with fewer k-points, on the structure relaxed from parallel spins. Some spins of a parallel start turned over by themselves, so there is no relaxed parallel state to compare with. The list leaves out further states, from +14.6 up."]}}